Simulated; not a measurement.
{"formula": "Ba2MnWO6", "space_group": "Fm-3m", "property": "surface energy and band edges", "of": {"face": "(1 0 0)", "terminations": ["O, with 2 Ba at 0.13 Å beneath it as cut", "MnWO4, with O at 1.93 Å beneath it as cut"]}, "method": {"name": "r²SCAN+U (U = 1.7 eV on Mn and 3 eV on W) on a slab", "program": "dft", "known_error": "Magnets with a gap are untested, and on ten faces of other crystals ionisation energies were on average 0.8 eV too low in r²SCAN and 0.4 eV off in HSE06, and up to 1.7 and 1.1 too low. No slab in those tests had a U."}, "notes": ["The slab was started in the crystal's magnetic order, and no other was tried at the face.", "The band edges are the crystal's own, and leave out the face's states in the gap, which either side may hold.", "The moments are sizes, for each element's outermost atoms, however deep those lie. Each is within a sphere whose radius is about 0.4 of its atom's shortest bond, so a change in that bond at the face changes the value by that alone.", "The cut breaks 23.7 Ba–O (2.91 Å), 3.0 Mn–O (2.18 Å) and 3.0 W–O (1.93 Å) bonds per nm², for the two new faces together.", "The slab's two sides differ, so its energy and stress are their means, and any pair of numbers is in the order of the terminations.", "With a U, the d or f electrons at a face may have several states, and no other was sought.", "The slab is bare and stoichiometric. A learned potential (PET-OMat) chose its cut and starting positions, from which r²SCAN+U relaxed it, with its middle held. A reconstruction may have been missed.", "The values leave out spin–orbit coupling.", "The remaining notes are on the crystal's structure and ground state.", "In our tests on oxides of divalent Mn or Ni, the gap in r²SCAN with a U was mostly too narrow, by up to 1.8 eV.", "r²SCAN+U can choose the wrong magnetic order, or give one to a crystal that really has none."], "values": {"mean_surface_energy_J_per_m2": 1.16, "ionisation_energy_eV": [3.24, 5.57], "electron_affinity_eV": [0.81, 3.14], "filled_surface_states_above_valence_top_eV": 0.73, "mean_tensile_surface_stress_averaged_over_directions_N_per_m": 1.6, "outer_atoms_move_out_from_slab_middle_A": [{"O": -0.01}, {"O": -0.04, "W": -0.22, "Mn": 0.0}], "moment_within_spheres_of_topmost_atoms_μB": [{"Mn": 4.11}, {"Mn": 4.25}], "their_moment_within_spheres_in_the_crystal_μB": [{"Mn": 4.24}, {"Mn": 4.24}]}, "structure": {"cell": {"a": 8.223}, "sites": [["Ba", "8c", 0.25, 0.25, 0.25], ["Mn", "4a", 0, 0, 0], ["W", "4b", 0.5, 0.5, 0.5], ["O", "24e", 0.2656, 0, 0]], "relaxed_in": "r²SCAN+U (U = 1.7 eV on Mn and 3 eV on W)", "starting_structure": "a calculated one from the Materials Project", "slab": {"atoms": 100, "thickness_A": 20.6, "surface_cell": {"a": 5.81, "b": 11.63, "gamma": 90.0}}}, "ground_state": {"method": "r²SCAN+U", "program": "dft", "energy_above_hull_meV_per_atom": 0, "magnetic_order": "antiferromagnetic"}, "notes_on_the_results": {"notes": ["A calculation of the band edges in HSE06 failed.", "Another cut of this face gives 1.17 J/m²."]}, "run_times": {"this_property": ["The learned potential PET-OMat, first guess at the structure, which DFT may not use (20 atoms): 9 s on 4 vCPUs (Intel Xeon).", "The learned potential PET-OMat, screening and relaxations of candidate slabs, 4 runs: from 93 s (at most 96 atoms, 1 face) to 4.5 min (at most 200 atoms, 2 faces) on 16 vCPUs, summing to 9.6 min.", "r²SCAN+U relaxation in a fixed cell, 8 runs (spin-polarised, cell with vacuum): from 59 s (60 atoms, 6 k-points, 5 steps) to 4.7 min (100 atoms, 6 k-points, 8 steps) on 16 vCPUs (AMD EPYC), summing to 20 min.", "r²SCAN+U single point, 14 runs (spin-polarised): from 17 s (40 atoms, 24 k-points) to 2.9 min (100 atoms, 8 k-points, cell with vacuum) on 16 vCPUs (AMD EPYC), summing to 20 min.", "r²SCAN+U single point, 2 runs (20 atoms, spin-polarised): 32 s (48 k-points) and 41 s (36 k-points) on 4 vCPUs (AMD EPYC).", "r²SCAN+U single point with band energies, 4 runs (spin-polarised, cell with vacuum): from 4.3 min (120 atoms, 4 k-points, bands at 14 k-points) to 6.7 min (100 atoms, 8 k-points, bands at 18 k-points) on 16 vCPUs (AMD EPYC), summing to 21 min.", "r²SCAN+U single point with band energies (20 atoms, 36 k-points, bands at 1 k-point, spin-polarised): 24 s on 4 vCPUs (AMD EPYC).", "HSE06 single point with band energies (20 atoms, 36 k-points, bands at 1 k-point, spin-polarised): 37 s on 16 vCPUs (AMD EPYC).", "HSE06 single point, 2 runs (80 atoms, spin-polarised, cell with vacuum): 87 min (6 k-points) and 2.1 h (4 k-points) on 32 vCPUs (AMD EPYC).", "HSE06 single point, unfinished, 2 runs (60 atoms, 6 k-points, spin-polarised, cell with vacuum): 5.0 h each on 16 vCPUs (AMD EPYC).", "Together these used 294 vCPU-hours.", "These runs were for 4 cuts of its faces together."]}}